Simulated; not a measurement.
{"formula": "Y3PdAl5", "space_group": "P-62m", "property": "relaxed structure and formation energy", "method": {"name": "r²SCAN", "program": "dft", "known_error": "On alloys and other crystals with few anions or none in our tests, it missed measured formation enthalpies by 0.05 eV per atom and volumes by 1.5% on average. Its competing phases and elements may have used one too. Put on one zero, their energies agreed within 0.13 meV per atom in nine of ten, but about one magnetic run in fifty ended in another state."}, "notes": ["A learned potential took the relaxation's first steps, and DFT finished it. No distortion of lower symmetry was looked for, except any that an order of spins or orbitals brings, so the crystal may be unstable against one.", "The hull is built from a list of measured and predicted phases of these elements, in the same method. Most of those were relaxed by a learned potential and then loosely by DFT, which in a few left the potential's cell as it was.", "In our tests the cohesive energies of 22 transition metals missed by 0.4 eV per atom on average, and a compound carries its elements' errors in proportion.", "The states at the Fermi level are averaged over about 0.1 eV.", "A label such as Al1 counts that element's sites, in the structure's order.", "The formation energy is relative to hcp Y (ferromagnetic in r²SCAN, unlike the real metal; the moments lower it by about 40 meV per atom), fcc Pd (ferromagnetic in r²SCAN, unlike the real metal; the moments lower it by about 10 meV per atom) and fcc Al.", "Our list of phases has no other structure of this formula, so none was compared."], "structure": {"cell": {"a": 6.997, "c": 4.376}, "sites": [["Y", "3f", 0.4141, 0, 0], ["Pd", "1a", 0, 0, 0], ["Al", "2d", "1/3", "2/3", 0.5], ["Al", "3g", 0.7671, 0, 0.5]], "relaxed_in": "r²SCAN", "before_relaxation": {"source": "a calculated one from the Alexandria database", "space_group": "P-62m", "cell": {"a": 7.015, "c": 4.386}, "sites": [["Y", "3f", 0.4158, 0, 0], ["Pd", "1a", 0, 0, 0], ["Al", "2d", "1/3", "2/3", 0.5], ["Al", "3g", 0.766, 0, 0.5]]}}, "values": {"formation_energy_eV_per_atom": -0.708, "energy_above_hull_meV_per_atom": 0, "cohesive_energy_eV_per_atom": 4.53, "band_gap_eV": 0.0, "states_at_fermi_level_per_eV_per_atom": 0.29, "unenhanced_sommerfeld_coefficient_mJ_per_K2_per_mol_of_atoms": 0.68, "density_g_per_cm3": 4.55, "volume_Å3_per_atom": 20.62, "magnetic_order": "none", "dimensions_of_bonding": 3, "is_polar": false, "nearest_neighbours_Å": {"Pd–Al": 2.73, "Al–Al": 2.75, "Y–Pd": 2.9}, "neighbours": {"Y": "1 Pd at 2.90 Å, 10 Al (4 at 3.04, 2 at 3.30 and 4 at 3.33 Å) and 4 Y at 3.65 Å", "Pd": "6 Al at 2.73 Å and 3 Y at 2.90 Å", "Al1": "3 Al at 2.75 Å and 6 Y at 3.04 Å", "Al2": "2 Pd at 2.73 Å, 4 Al (2 at 2.75 and 2 at 2.82 Å) and 6 Y (2 at 3.30 and 4 at 3.33 Å)"}, "lowest_mixture_of_other_formulas": [{"formula": "YAl2", "space_group": "Fd-3m", "share_of_atoms": 0.667, "formation_energy_eV_per_atom": -0.581, "structure_is_from": "the Materials Project"}, {"formula": "YPdAl", "space_group": "Pnma", "share_of_atoms": 0.333, "formation_energy_eV_per_atom": -0.916, "structure_is_from": "the Materials Project"}], "energy_above_that_mixture_meV_per_atom": -16}, "notes_on_the_results": {"notes": ["The relaxed crystal is itself among the listed phases, one from Alexandria.", "No lower state came from starting with parallel spins.", "Its electrons could fill whole bands, but these overlap the next by at least 1.05 eV."]}, "run_times": {"relaxation_and_ground_state": ["The learned potential PET-MAD, first guess at the structure, which DFT may not use (9 atoms): 13 s on 4 vCPUs (AMD EPYC).", "r²SCAN single point, 5 runs (9 atoms): from 11 s (200 k-points, light settings) to 19 s (200 k-points, spin-polarised, light settings) on 4 vCPUs (AMD EPYC), summing to 75 s.", "r²SCAN relaxation (9 atoms, 243 k-points, 5 steps): 20 s on 4 vCPUs (AMD EPYC).", "r²SCAN single point with band energies (9 atoms, 324 k-points, bands at 130 k-points): 9 s on 16 vCPUs (AMD EPYC).", "Together these used 9.6 vCPU-minutes."]}}